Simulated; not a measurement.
{"material": "VB₂ on 4H-SiC(000-1)", "family": "contacts to silicon carbide", "design": {"semiconductor": "4H-SiC", "face": "(000-1)", "contact": "VB2"}, "name": "VB₂ on 4H-SiC(000-1)", "semiconductor": "4H-SiC", "semiconductor_face": "(000-1)", "contact": "VB2", "contact_structure": "relaxed from COD 2107290", "contact_space_group": "P6/mmm", "spin": "none, so any magnetic order is left out", "terminating_element": null, "segregated_element": null, "method": "Periodic cells of alternating semiconductor and contact, each with two interfaces and its own orientation of the contact, which takes the strain. The learned potential PET-MAD chose each cell's endings and arrangement. Our DFT code then relaxed all but the semiconductor's middle in r²SCAN (PAW, 480 eV). A barrier joins r²SCAN's Fermi level to the bulk's HSE06 band edges through the electrostatic potential in that middle, with spin–orbit coupling in the valence edge. It is the named face's, and the interface energy is the mean of that face's and the opposite one's. The interface energy is against the bulk semiconductor and the strained contact, whose strain energy is the learned potential's, at the chemical potentials given, which are in the middle of any range that is left free, and against the pure element for any added atoms. That with no reservoir has each cell at the potentials that favour it least, of those that the two crystals allow. A relaxation has settled once its forces are under 0.12 eV/Å and the next step promises under 0.03 eV, or once they are under 0.35 eV/Å and two steps have gained under 0.03 eV.", "check_against_measurements": {"summary": "This method failed its comparison with measurements on such contacts. Against 8 published barriers of cleanly laid or reacted contacts on bare 6H-SiC, it was 0.39 eV off (root mean square), and 0.18 eV too high on average. Seven more, on oxygen-covered 3C-SiC, were 0.71 eV too low. Over all 15, the difference between two contacts was 0.51 eV off, which is worse than the 0.41 eV of predicting none, and had the right sign in only 12 of 23 pairs that differ by 0.2 eV or more. Most compounds, and interface energies, are unchecked. The calculated gaps are 0.11 to 0.14 eV under the measured ones in Hara's thesis (Kyoto University). So these values are this method's, and aren't known to be a real contact's.", "properties": {}}, "notes": ["with one cell, the barrier is that of the arrangement found, and another search could give a different one", "on this polar face the barrier is rough, as the potential's slope in the semiconductor's middle is followed in a straight line to the face", "every interface is clean and at 0 K; the search lets the outer 3 to 4 Å of each crystal mix, which for a reactive metal can take up most or all of the contact, as that may be only 11 Å thick", "the search is short and can miss the lowest arrangement, and the barriers have no image lowering or band bending", "the k-mesh is shifted to leave out the zone's centre, so states at a band's very edge aren't sampled; a negative barrier means that the Fermi level lies in the band, and its size is rough", "VASP supplied the band edges' small steps from the k-mesh to the true extrema, and the spin–orbit shift", "the search could add or remove outer atoms, so the element that meets the contact needn't be the one that usually ends this face"], "electron_barrier_eV": 0.96, "hole_barrier_eV": 2.17, "hse06_band_gap_eV": 3.14, "interface_energy_J_per_m2": 1.33, "interface_energy_with_no_reservoir_J_per_m2": 2.82, "values_are": "means over the cells", "cells_without_a_result": 0, "barrier_standard_error_eV": 0.27, "barrier_standard_error_is": "from the 0.27 eV by which such a contact's cells usually scatter", "chemical_potentials_against_the_elements_eV": {"Si": -0.36, "C": -0.36, "V": -1.16, "B": -0.58}, "cells": [{"contact_face": "(0001)", "contact_strains_percent": [3.0, 3.0], "area_angstrom2": 24.6, "formula": "C24B24Si27V15", "electron_barrier_eV": 0.96, "hole_barrier_eV": 2.17, "interface_energy_J_per_m2": 1.33, "rough_electron_barrier_at_the_opposite_face_eV": 0.37, "k_mesh": [6, 6, 1], "largest_force_eV_per_angstrom": 0.098, "relaxation_settled": true, "thickest_mixed_layer_angstrom": 0.0, "contact_atoms": 39, "contact_atoms_over_3.6_angstrom_from_the_semiconductors": 24, "structure_from_the_learned_potential": {"lattice_angstrom": [[4.614, 2.664, 0.0], [-4.614, 2.664, 0.0], [1.54, 0.879, 35.491]], "species": ["V", "V", "V", "B", "B", "B", "B", "B", "B", "V", "V", "V", "Si", "Si", "Si", "C", "C", "C", "Si", "Si", "Si", "C", "C", "C", "Si", "Si", "Si", "C", "C", "C", "Si", "Si", "Si", "C", "C", "C", "Si", "Si", "Si", "C", "C", "C", "Si", "Si", "Si", "C", "C", "C", "Si", "Si", "Si", "C", "C", "C", "Si", "Si", "Si", "C", "C", "C", "Si", "Si", "Si", "V", "V", "V", "B", "B", "B", "B", "B", "B", "V", "V", "V", "B", "B", "B", "B", "B", "B", "V", "V", "V", "B", "B", "B", "B", "B", "B"], "cartesian_positions_angstrom": [[-3.075, 3.558, -15.131], [0.001, 3.558, -15.131], [-1.537, 0.895, -15.131], [-1.537, 2.671, -13.61], [-4.613, 2.671, -13.61], [1.539, 2.671, -13.61], [0.001, 1.784, -13.576], [-1.537, 4.447, -13.576], [-3.075, 1.784, -13.576], [0.0, 3.56, -12.204], [-3.076, 3.56, -12.204], [-1.538, 0.896, -12.204], [-1.537, 2.667, -10.347], [-4.613, 2.666, -10.347], [1.539, 2.667, -10.347], [-1.538, 0.891, -9.759], [0.0, 3.554, -9.759], [-3.076, 3.554, -9.759], [-3.076, 3.554, -7.859], [-0.0, 3.555, -7.859], [-1.537, 0.89, -7.859], [-3.076, 1.778, -7.26], [-0.0, 1.779, -7.26], [-1.539, 4.442, -7.26], [0.0, 1.777, -5.347], [1.538, 4.442, -5.347], [-1.537, 4.442, -5.347], [1.539, 0.89, -4.729], [-1.538, 0.89, -4.729], [0.0, 3.552, -4.729], [1.538, 0.888, -2.832], [-1.538, 0.888, -2.832], [0.0, 3.552, -2.832], [-1.538, 2.664, -2.209], [0.0, 0.0, -2.209], [1.538, 2.664, -2.209], [-1.538, 2.664, -0.315], [0.0, 0.0, -0.315], [1.538, 2.664, -0.315], [1.538, 0.888, 0.315], [-1.538, 0.888, 0.315], [0.0, 3.552, 0.315], [1.538, 0.888, 2.203], [-1.538, 0.888, 2.203], [0.0, 3.552, 2.203], [0.0, 1.776, 2.826], [1.538, 4.44, 2.826], [-1.538, 4.44, 2.826], [-0.001, 1.775, 4.715], [1.538, 4.44, 4.715], [-1.538, 4.438, 4.715], [1.537, 0.888, 5.357], [-1.539, 0.886, 5.357], [0.001, 3.551, 5.357], [-1.538, 0.886, 7.234], [0.0, 3.549, 7.234], [1.537, 0.885, 7.234], [1.538, 2.66, 7.866], [-0.001, -0.003, 7.866], [-1.538, 2.662, 7.866], [1.538, 2.661, 9.724], [-4.614, 2.661, 9.724], [-1.538, 2.662, 9.724], [-3.074, 1.772, 11.461], [-1.536, 4.436, 11.461], [0.002, 1.772, 11.461], [0.001, 3.548, 12.838], [-1.536, 0.884, 12.838], [-3.074, 3.548, 12.838], [-4.612, 2.66, 12.858], [1.539, 2.66, 12.858], [-1.536, 2.66, 12.858], [-1.536, 4.436, 14.398], [0.002, 1.772, 14.398], [-3.074, 1.772, 14.398], [1.54, 2.661, 15.871], [0.002, 3.548, 15.872], [-1.536, 2.661, 15.871], [-3.074, 3.548, 15.872], [-4.612, 2.661, 15.871], [-1.536, 0.884, 15.872], [-3.073, 1.773, 17.375], [-1.535, 4.437, 17.375], [0.002, 1.773, 17.375], [1.54, 2.661, 18.881], [0.002, 3.549, 18.88], [-1.536, 2.661, 18.881], [-3.074, 3.549, 18.88], [-4.612, 2.661, 18.881], [-1.536, 0.885, 18.88]]}, "structure_relaxed_in_r2scan": {"lattice_angstrom": [[4.614, 2.664, 0.0], [-4.614, 2.664, 0.0], [1.54, 0.876, 35.441]], "species": ["V", "V", "V", "B", "B", "B", "B", "B", "B", "V", "V", "V", "Si", "Si", "Si", "C", "C", "C", "Si", "Si", "Si", "C", "C", "C", "Si", "Si", "Si", "C", "C", "C", "Si", "Si", "Si", "C", "C", "C", "Si", "Si", "Si", "C", "C", "C", "Si", "Si", "Si", "C", "C", "C", "Si", "Si", "Si", "C", "C", "C", "Si", "Si", "Si", "C", "C", "C", "Si", "Si", "Si", "V", "V", "V", "B", "B", "B", "B", "B", "B", "V", "V", "V", "B", "B", "B", "B", "B", "B", "V", "V", "V", "B", "B", "B", "B", "B", "B"], "cartesian_positions_angstrom": [[-3.076, 3.555, -15.139], [-0.0, 3.555, -15.139], [-1.538, 0.892, -15.139], [-1.538, 2.666, -13.619], [-4.614, 2.666, -13.619], [1.538, 2.666, -13.619], [-0.0, 1.78, -13.606], [-1.538, 4.444, -13.606], [-3.076, 1.78, -13.606], [-0.0, 3.556, -12.217], [-3.076, 3.556, -12.217], [-1.538, 0.892, -12.217], [-1.538, 2.667, -10.37], [-4.614, 2.667, -10.37], [1.538, 2.667, -10.37], [-1.538, 0.891, -9.746], [-0.0, 3.555, -9.746], [-3.076, 3.555, -9.746], [-3.075, 3.554, -7.866], [0.0, 3.554, -7.866], [-1.538, 0.89, -7.866], [-3.075, 1.778, -7.251], [0.0, 1.778, -7.252], [-1.537, 4.442, -7.251], [-0.0, 1.777, -5.351], [1.537, 4.44, -5.351], [-1.538, 4.44, -5.351], [1.537, 0.889, -4.725], [-1.538, 0.889, -4.725], [-0.0, 3.552, -4.725], [1.538, 0.888, -2.832], [-1.538, 0.888, -2.832], [0.0, 3.552, -2.832], [-1.538, 2.664, -2.209], [0.0, 0.0, -2.209], [1.538, 2.664, -2.209], [-1.538, 2.664, -0.315], [0.0, 0.0, -0.315], [1.538, 2.664, -0.315], [1.538, 0.888, 0.315], [-1.538, 0.888, 0.315], [0.0, 3.552, 0.315], [1.538, 0.888, 2.203], [-1.538, 0.888, 2.203], [0.0, 3.552, 2.203], [0.0, 1.776, 2.826], [1.538, 4.44, 2.826], [-1.538, 4.44, 2.826], [0.0, 1.775, 4.722], [1.538, 4.439, 4.722], [-1.538, 4.439, 4.722], [1.538, 0.887, 5.353], [-1.537, 0.887, 5.353], [0.0, 3.551, 5.353], [-1.537, 0.887, 7.244], [0.001, 3.551, 7.244], [1.538, 0.887, 7.244], [1.539, 2.663, 7.863], [0.001, -0.001, 7.863], [-1.537, 2.663, 7.863], [1.539, 2.662, 9.747], [-4.613, 2.662, 9.747], [-1.537, 2.662, 9.747], [-3.074, 1.772, 11.474], [-1.537, 4.436, 11.474], [0.001, 1.772, 11.474], [0.001, 3.547, 12.855], [-1.537, 0.883, 12.855], [-3.074, 3.547, 12.855], [-4.612, 2.658, 12.888], [1.539, 2.658, 12.888], [-1.537, 2.658, 12.888], [-1.536, 4.433, 14.404], [0.001, 1.769, 14.404], [-3.074, 1.769, 14.404], [1.539, 2.657, 15.857], [0.002, 3.546, 15.862], [-1.536, 2.657, 15.857], [-3.074, 3.546, 15.862], [-4.612, 2.657, 15.857], [-1.536, 0.882, 15.862], [-3.074, 1.769, 17.351], [-1.536, 4.433, 17.351], [0.002, 1.769, 17.351], [1.539, 2.656, 18.838], [0.002, 3.544, 18.839], [-1.536, 2.656, 18.838], [-3.074, 3.544, 18.839], [-4.612, 2.656, 18.838], [-1.536, 0.88, 18.839]]}}], "notes_on_the_results": {"notes": ["the search could add or remove atoms at the chemical potentials given, as if from a reservoir, and the interface energy includes what that gained; had the two crystals been their only source, with pure elements left over, the same cells would give 2.82 J/m², or less if those elements reacted in turn"]}, "run_times": ["structure search with the learned potential PET-MAD, 3 runs (90 to 210 atoms): 736 to 1,593 s each on 16 vCPUs (AMD EPYC).", "r²SCAN relaxation in our DFT code (90 atoms): 146 s on 16 vCPUs (Intel Xeon).", "r²SCAN single point in our DFT code (90 atoms): 195 s on 16 vCPUs (AMD EPYC)."]}